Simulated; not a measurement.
{"subject": "Diffusion of one W adatom on Cu(111) with W in a quarter of its top layer", "series": ["Adatoms on Cu(111) with W in a quarter of its top layer, in which the adatom changes", "W adatoms on Cu(111), with a solute in a quarter of its top layer, in which the solute changes"], "substrate": "The cell has Cu₆₀W₄ and one adatom, in 10.08 × 10.08 Å at 60°, and is 21.7 Å high. It was cut from the fcc crystal (a = 3.564 Å in PBEsol), with close-packed rows along x, and its lowest 32 atoms are held. The added element's arrangement is a chosen model, p(2×2), and wasn't compared with others, such as mixed, clustered or misfitted ones. In PBEsol the slab's moments of over 0.3 μB are all parallel. The clean slab was relaxed in each semilocal method, also from one random shake, which found nothing lower by over 0.02 eV. No other reconstruction was tried, whatever the real face does.", "method": {"PBEsol": "Plane-wave PAW in the DFT code, with a cutoff of 420 eV (the middle of a smooth one), 3 × 3 k-points centred on Γ, Gaussian smearing of 0.15 eV extrapolated to zero, and a dipole correction. Spin is collinear, with a free moment. Each site and saddle is converged to 0.03 eV/Å on DFT's own forces, and each saddle's DFT curvature along its path is negative or nearly zero, unless a doubt says otherwise. Forces had an SCF tolerance of 1e-6 eV an atom, which is looser than the default. Each energy had the default, and the program's search for lower electronic states. In a magnetic slab that search keeps the order of the slab's moments.", "r²SCAN+rVV10": "Converged in the same way at its own lattice constant (-0.1%), with a cutoff of 450 eV. Its points began at PBEsol's, and it had no search of its own for other sites or paths.", "RPBE": "Converged in the same way at its own lattice constant (+3.1%), with a cutoff of 420 eV. Its points began at PBEsol's, and it had no search of its own for other sites or paths.", "search": "The learned potential PET-MAD-S v1.6.0 and then PET-OMAD-S v1.0.0, corrected to this case's 60 PBEsol points, proposed the structures. From 10 unlike places it found 4 sites and traced 9 paths between sites, and 5 exchanges with one surface atom, of which DFT followed the lowest if it came within about 0.6 eV of the hops. Every energy here is DFT's, but which sites a saddle joins, and the stability of each point in other directions, rest on that corrected potential.", "left_out": "The energies have no zero-point or thermal part, and no spin–orbit coupling. The cell is neutral, and the surface has no defects but those named."}, "known_errors": ["No measurement on a strained, capped, alloyed or partly covered metal was compared. Against 87 measured barriers on flat faces, mostly of metals, r²SCAN+rVV10's median error is 26% (0.08 eV), more often too high than too low, which misses our mark of 20%. Between cases that share an adatom or a substrate and differ by over 0.1 eV, it has the right order in 169 of 186 pairs, with a mean error of 47% of the mean difference. The measurements have errors too, and those of different laboratories sometimes differ severalfold. On the 67 that all three have, the median errors are 25% in r²SCAN+rVV10, 26% in PBEsol and 19% in RPBE.", "Against 26 measured adsorption energies of metal atoms, nearly all on metals, r²SCAN+rVV10's median error is 26% (0.53 eV; always guessing the measured median gives 15%), and it binds too strongly in 21. That misses our mark of 10%.", "A harder search from other starts, begun on another potential, was made for 24 random cases of this sort. It changed none of 31 barriers by over 0.03 eV, and 2 more had a value in only one of the searches. Rearranged structures are only met by chance, and it met one over 0.1 eV below the usual search's lowest in 1 of those cases. In one its lowest site was 1.6 eV (20%) higher.", "In 15 random cases on flat metals, two more layers with a finer k-mesh and more vacuum changed barriers by a mean of 0.01 eV (2% of their mean size) and at most 0.03 eV, and adsorption energies by a mean of 0.04 eV (1% or less of their mean size) and at most 0.14 eV. In 1 case the larger cell gave no barrier. In one more the two cells' lowest sites were unlike structures, 2.8 eV apart.", "In 11 random cases on flat metals, a wider cell changed barriers by a mean of 0.01 eV (3% of their mean size) and at most 0.07 eV, and adsorption energies by a mean of 0.04 eV (1% of their mean size) and at most 0.11 eV. In one more the two cells' lowest sites were unlike structures, 1.1 eV apart."], "meanings": "An adsorption energy is from the clean slab and the free atom, and is negative where the atom binds. A barrier for hopping is the highest saddle on the lowest route that was found from the adatom's lowest site to a copy of it, less that site's energy. A structure counts as rearranged, and not as a site, if an atom of the slab has left its place, or if the adatom lies over 2 Å below where it would touch the slab from above (by covalent radii).", "doubts": ["Some of these results are doubtful; see the notes after them."], "energies_eV": {"barrier for hopping, in the easiest direction": {"PBEsol": 0.466, "r²SCAN+rVV10": 0.469, "RPBE": 0.493}, "adsorption energy": {"PBEsol": -6.317, "r²SCAN+rVV10": -5.35, "RPBE": -5.121}, "energy after an exchange, from the adatom's lowest site": {"PBEsol": -2.153}, "adsorption energy in the rearranged structure": {"PBEsol": -8.452}}, "not_found": ["The barrier for exchange with a surface atom isn't given in PBEsol, as the search dropped a far easier exchange, by a chain of two atoms.", "The barrier for exchange with a surface atom isn't given in r²SCAN+rVV10, as the search dropped a far easier exchange, by a chain of two atoms.", "The barrier for exchange with a surface atom isn't given in RPBE, as the search dropped a far easier exchange, by a chain of two atoms."], "agreement_between_methods": ["The barrier for hopping spans 0.027 eV among these 3 methods, or 6% of their mean size.", "The adsorption energy spans 1.196 eV among these 3 methods, or 21% of their mean size.", "They agree on the sign of each energy that more than one of them gives."], "routes_in_PBEsol": {"barrier for hopping, in the easiest direction": "Routes of this height span the whole plane. On the corrected potential one of them has 4 moves, of 1.5, 1.1, 1.1 and 1.5 Å, and advances by (2.5, 4.4) Å."}, "sites_and_saddles_in_PBEsol": {"lowest site": {"nearest_neighbours_A": "1 W at 2.22", "height_over_the_clean_slab's_outermost_atom_A": 1.58, "most_displaced_atom_of_the_slab": "Cu, by 1.20 Å, with its neighbours 1 Cu at 2.41, 1 Cu at 2.46, 1 W at 2.48, 1 Cu at 2.48, 1 W at 2.58 Å", "adatom's_Bader_charge_e": 0.2, "adatom's_Hirshfeld_moment_muB_along_the_top_layer's": 0.0, "change_in_the_work_function_eV": -0.48, "atoms_around_the_adatom_A": "W 0.00 0.00 0.00; W -1.23 -0.72 -1.71; Cu 0.72 1.88 -1.53; Cu 1.99 -0.33 -1.53; Cu -1.71 1.84 -1.35; Cu 0.75 -2.42 -1.35; Cu -3.22 0.08 -0.48; Cu -1.54 -2.84 -0.47; Cu -0.58 1.09 -3.64; Cu 0.66 -1.07 -3.64; Cu 3.21 1.84 -1.60"}, "saddle of the hop": {"energy_over_the_lowest_site_eV": 0.466, "nearest_neighbours_A": "1 Cu at 2.28, 1 W at 2.36, 1 Cu at 2.53", "height_over_the_clean_slab's_outermost_atom_A": 1.47, "most_displaced_atom_of_the_slab": "Cu, by 0.70 Å", "adatom's_Bader_charge_e": 0.22, "adatom's_Hirshfeld_moment_muB_along_the_top_layer's": 0.0, "change_in_the_work_function_eV": -0.42, "adatom's_rough_share_of_the_motion_along_the_path": 0.44, "atoms_around_the_adatom_A": "W 0.00 0.00 0.00; Cu 0.59 -0.75 -2.07; W 1.37 1.54 -1.15; Cu -1.14 1.81 -1.36; Cu -2.27 -0.38 -1.38; W -0.95 -2.50 -1.28; Cu 2.87 -0.51 -1.28; Cu 1.59 -2.76 -1.32; Cu 0.25 1.02 -3.59; Cu -1.06 -1.22 -3.63; Cu 0.30 3.87 -1.47"}, "saddle of the exchange, whose barrier isn't given": {"nearest_neighbours_A": "1 W at 2.31, 1 Cu at 2.34, 1 Cu at 2.35", "height_over_the_clean_slab's_outermost_atom_A": 1.65, "most_displaced_atom_of_the_slab": "Cu, by 1.41 Å, with its neighbours 1 Cu at 2.29, 1 W at 2.35, 1 Cu at 2.42, 1 W at 2.50, 1 W at 2.70 Å", "adatom's_Bader_charge_e": 0.28, "adatom's_Hirshfeld_moment_muB_along_the_top_layer's": 0.0, "change_in_the_work_function_eV": -0.46, "adatom's_rough_share_of_the_motion_along_the_path": 0.37, "atoms_around_the_adatom_A": "W 0.00 0.00 0.00; W 1.35 -1.19 -1.44; Cu 0.57 1.19 -1.93; Cu -1.02 -2.06 -0.50; Cu -1.98 0.94 -1.59; Cu 2.97 0.85 -1.62; W -0.83 3.20 -1.66; W -3.13 -1.30 -1.60; Cu -0.79 0.13 -3.70; Cu 1.71 3.16 -1.65; Cu 0.46 -3.57 -1.69; Cu 1.72 0.15 -3.78"}, "end of the exchange": {"energy_over_the_lowest_site_eV": -2.153, "nearest_neighbours_A": "1 W at 2.41, 1 Cu at 2.48, 1 W at 2.49, 2 Cu at 2.59, 1 Cu at 2.62", "height_over_the_clean_slab's_outermost_atom_A": 0.09, "most_displaced_atom_of_the_slab": "Cu, by 2.55 Å, with its neighbours 1 Cu at 2.45, 1 W at 2.48, 1 W at 2.51 Å", "place": "in the place of the atom that it pushed out", "adatom's_Bader_charge_e": 0.34, "adatom's_Hirshfeld_moment_muB_along_the_top_layer's": 0.0, "change_in_the_work_function_eV": -0.32, "atoms_around_the_adatom_A": "W 0.00 0.00 0.00; W 2.41 -0.01 -0.03; Cu -1.23 -0.91 1.96; W -2.49 -0.01 -0.02; Cu 1.24 -2.27 -0.01; Cu 1.26 2.27 -0.05; Cu -1.31 2.26 -0.07; Cu 1.24 -0.71 -2.21; Cu -1.31 -2.29 -0.06; Cu -1.29 -0.70 -2.20; Cu -0.03 1.50 -2.18; Cu -0.03 -2.88 -2.17; Cu 2.48 1.48 -2.19; Cu -2.54 1.49 -2.19"}, "other site 1": {"energy_over_the_lowest_site_eV": 0.271, "place": "an fcc hollow (above no atom of the second layer)", "nearest_neighbours_A": "1 W at 2.24, 2 Cu at 2.38", "height_over_the_clean_slab's_outermost_atom_A": 1.7, "most_displaced_atom_of_the_slab": "Cu, by 0.22 Å", "adatom's_Bader_charge_e": 0.24, "adatom's_Hirshfeld_moment_muB_along_the_top_layer's": 0.0, "change_in_the_work_function_eV": -0.61, "atoms_around_the_adatom_A": "W 0.00 0.00 0.00; W -1.36 -0.79 -1.59; Cu -0.24 1.58 -1.76; Cu 1.25 -1.00 -1.75; Cu 2.28 1.31 -1.58; Cu -2.68 1.40 -1.65; Cu -0.13 -3.02 -1.65; Cu 1.10 0.63 -3.77; Cu -1.41 0.65 -3.82; Cu -0.13 -1.55 -3.82; W 1.13 3.59 -1.72; W 3.67 -0.82 -1.72"}, "other site 2": {"energy_over_the_lowest_site_eV": 0.43, "nearest_neighbours_A": "1 Cu at 2.28, 2 W at 2.54, 2 Cu at 2.63", "height_over_the_clean_slab's_outermost_atom_A": 1.42, "most_displaced_atom_of_the_slab": "Cu, by 0.79 Å", "adatom's_Bader_charge_e": 0.19, "adatom's_Hirshfeld_moment_muB_along_the_top_layer's": 0.0, "change_in_the_work_function_eV": -0.38, "atoms_around_the_adatom_A": "W 0.00 0.00 0.00; Cu 0.00 0.92 -2.09; W -2.25 0.36 -1.14; W 2.25 0.36 -1.14; Cu -1.23 -1.92 -1.30; Cu 1.23 -1.92 -1.30; Cu -1.29 2.71 -1.14; Cu 1.29 2.71 -1.14; Cu -1.29 -0.34 -3.55; Cu 1.30 -0.35 -3.55"}, "rearranged structure": {"energy_over_the_lowest_site_eV": -2.135, "nearest_neighbours_A": "1 W at 2.41, 1 W at 2.47, 1 Cu at 2.49, 1 Cu at 2.55, 1 Cu at 2.57", "height_over_the_clean_slab's_outermost_atom_A": 0.11, "most_displaced_atom_of_the_slab": "Cu, by 2.62 Å, with its neighbours 1 Cu at 2.42, 1 Cu at 2.44, 1 Cu at 2.48, 1 W at 2.49, 1 Cu at 2.51, 1 Cu at 2.54, 1 Cu at 2.56, 1 W at 2.57, 1 Cu at 2.58, 1 W at 2.68 Å", "adatom's_Bader_charge_e": 0.33, "adatom's_Hirshfeld_moment_muB_along_the_top_layer's": 0.0, "change_in_the_work_function_eV": -0.31, "atoms_around_the_adatom_A": "W 0.00 0.00 0.00; W -2.41 0.04 -0.06; W 2.47 0.04 -0.05; Cu 1.23 1.02 1.91; Cu -1.25 -2.23 -0.03; Cu 1.30 -2.22 -0.04; Cu -1.26 2.31 -0.07; Cu -1.25 -0.66 -2.24; Cu 1.28 -0.65 -2.22; Cu 0.01 1.53 -2.19; Cu 1.32 2.33 -0.14; Cu 0.02 -2.84 -2.19; Cu -2.50 1.53 -2.21; Cu 2.54 1.53 -2.22"}}, "clean_surface": {"work_function_eV": {"PBEsol": 4.82, "r²SCAN+rVV10": 4.92, "RPBE": 4.63}, "top_layer's_d_band_centre_from_the_Fermi_level_eV": {"PBEsol": {"Cu": -3.04, "W": -0.66}}, "largest_Hirshfeld_moment_of_an_atom_muB": {"PBEsol": 0.5, "r²SCAN+rVV10": 1.25, "RPBE": 1.14}}, "free_atom": {"moment_muB": {"PBEsol": 6.0, "r²SCAN+rVV10": 6.0, "RPBE": 6.0}, "note": "Each is that method's lowest state, while the real atom has 4 unpaired electrons (by ASE's table)."}, "notes_on_the_results": {"doubts": ["The search met a structure in which the atom has gone beneath the surface, or displaced or reacted with its atoms, and which is 2.13 eV lower in PBEsol. So any barriers are those of a metastable adatom, and the barrier to that structure, which wasn't calculated, may be lower.", "In PBEsol a path between sites that is lower than the hop leads down into a rearranged structure, on the corrected potential. It wasn't counted as a hop, so the atom may well sink or react before it hops, and no rates are given.", "At the lowest site one of the slab's atoms has moved by 1.2 Å, so the adatom is partly embedded or the surface has buckled under it."]}, "run_times": ["r²SCAN+rVV10 relaxation of a bulk metal in the DFT code (1 atoms): 8 s on 8 vCPUs (AMD EPYC).", "r²SCAN+rVV10 relaxation of a clean slab (64 atoms): 583 s on 16 vCPUs (AMD EPYC).", "PBEsol relaxation of a bulk metal in the DFT code (1 atoms): 7 s on 8 vCPUs (AMD EPYC).", "PBEsol relaxation of a clean slab, 2 runs (64 atoms): 58 to 523 s each on 16 vCPUs (AMD EPYC).", "search for sites and paths on the learned potential PET-MAD-S v1.6.0 (65 atoms): 615 s on 8 vCPUs (AMD EPYC).", "PBEsol single points that steer the search in the DFT code, 12 runs (65 atoms): 209 to 1,450 s each on 16 vCPUs (AMD EPYC, Intel Xeon).", "search for sites and paths on the learned potential PET-OMAD-S v1.0.0, corrected to the DFT points so far, 9 runs (65 atoms): 404 to 878 s each on 8 vCPUs (AMD EPYC, Intel Xeon).", "PBEsol points that settle a minimum, and its search for lower states, in the DFT code, 3 runs (65 atoms): 486 to 955 s each on 16 vCPUs (AMD EPYC, Intel Xeon).", "PBEsol points that settle a saddle, and its search for lower states, in the DFT code, 6 runs (65 atoms): 455 to 1,477 s each on 16 vCPUs (AMD EPYC, Intel Xeon).", "PBEsol single point of a clean slab, with the search for lower states, in the DFT code (64 atoms): 554 s on 16 vCPUs (AMD EPYC).", "PBEsol states of a free atom in the DFT code (1 atoms): 13 s on 8 vCPUs (AMD EPYC).", "r²SCAN+rVV10 single point of a clean slab, with the search for lower states, in the DFT code (64 atoms): 303 s on 16 vCPUs (AMD EPYC).", "r²SCAN+rVV10 states of a free atom in the DFT code (1 atoms): 31 s on 8 vCPUs (AMD EPYC).", "r²SCAN+rVV10 points that settle a minimum, and its search for lower states, in the DFT code, 2 runs (65 atoms): 869 to 1,112 s each on 16 vCPUs (AMD EPYC).", "r²SCAN+rVV10 points that settle a saddle, and its search for lower states, in the DFT code, 4 runs (65 atoms): 904 to 2,905 s each on 16 vCPUs (AMD EPYC, Intel Xeon).", "RPBE relaxation of a bulk metal in the DFT code (1 atoms): 6 s on 8 vCPUs (AMD EPYC).", "RPBE relaxation of a clean slab, 2 runs (64 atoms): 55 to 228 s each on 16 vCPUs (AMD EPYC).", "RPBE single point of a clean slab, with the search for lower states, in the DFT code (64 atoms): 483 s on 16 vCPUs (AMD EPYC).", "RPBE states of a free atom in the DFT code (1 atoms): 13 s on 8 vCPUs (AMD EPYC).", "RPBE points that settle a minimum, and its search for lower states, in the DFT code, 2 runs (65 atoms): 720 to 1,055 s each on 16 vCPUs (AMD EPYC).", "RPBE points that settle a saddle, and its search for lower states, in the DFT code, 4 runs (65 atoms): 693 to 1,342 s each on 16 vCPUs (AMD EPYC, Intel Xeon).", "PBEsol points that settle a minimum, and its search for lower states, in the DFT code, 2 runs (65 atoms): 33 to 77 s each on one H100.", "PBEsol points that settle a saddle, and its search for lower states, in the DFT code (65 atoms): 48 s on one H100.", "r²SCAN+rVV10 points that settle a saddle, and its search for lower states, in the DFT code, 3 runs (65 atoms): 57 to 126 s each on one H100.", "RPBE points that settle a saddle, and its search for lower states, in the DFT code, 3 runs (65 atoms): 65 to 129 s each on one H100."]}